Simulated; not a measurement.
{"formula": "AuSn4Sb2", "space_group": "C2/m", "property": "orbital make-up of the electronic states", "method": {"name": "r²SCAN+rVV10, with Löwdin's projections of the states", "program": "our DFT code", "known_error": "In our tests on 61 crystals, our DFT code and VASP agreed within 0.05 eV on a centre and 1 point on a share nine times in ten, but another choice of orbitals often changes a share by 10 to 60% of itself, and typically moves a centre by 0.1 eV, or by 0.3 for an early metal's d and 0.7 for a metal's p."}, "notes": ["Our DFT code projects the states on free atoms' orbitals, made orthogonal by Löwdin's method, and our own script averages over energy, so counts and shares are approximate.", "A shell's centre is the mean energy of the middle 80% of its filled states, over all its element's atoms, and its marks are the means around their 10% and 90% points. Its count includes its share of the bonds, so a formally empty shell has one too.", "Energies are from the Fermi level, and states are counted down to −12 eV, or −17 for Sn 5s, Sn 5p, Sb 5s and Sb 5p. A shell may have gaps between its marks, so its centre is a mean and needn't be a level. Weight in a distant band can pull a mark far out, and the centre too.", "Densities of states are of both spins, and are converged to about 5%, except beside narrow peaks and in dips. Those at the Fermi level are averaged over about 0.1 eV, so beside a steep edge they take in its tail.", "The rest of the states lies in shells that aren't named, such as most elements' outer s, or in no orbital, as between the atoms. Most metals' empty p shells aren't projected on, so their neighbours' counts and shares take in part of that weight.", "These states are calculated without spin–orbit coupling, which would split Au 5d, Sb 5p and Sn 5p."], "values": {"filled_shells": {"Au 5d": {"electrons_per_atom": 9.6, "centre_eV": -5.19, "lower_mark_eV": -6.5, "upper_mark_eV": -4.1}, "Sn 5s": {"electrons_per_atom": 1.6, "centre_eV": -7.04, "lower_mark_eV": -10.3, "upper_mark_eV": -2.3}, "Sn 5p": {"electrons_per_atom": 2.4, "centre_eV": -3.25, "lower_mark_eV": -8.5, "upper_mark_eV": -0.6}, "Sb 5s": {"electrons_per_atom": 1.6, "centre_eV": -9.54, "lower_mark_eV": -11.6, "upper_mark_eV": -4.7}, "Sb 5p": {"electrons_per_atom": 3.3, "centre_eV": -3.22, "lower_mark_eV": -7.5, "upper_mark_eV": -0.9}}, "states_at_the_fermi_level_per_eV_per_atom": 0.34, "mean_states_per_eV_per_atom_in_ranges_from_the_fermi_level": {"−1.5 to 0 eV": 0.44, "−0.3 to 0 eV": 0.34, "0 to 0.3 eV": 0.36, "0 to 1.5 eV": 0.44}, "shares_at_the_fermi_level_percent": {"Sn 5p": 61, "Sb 5p": 15, "Sn 5s": 11, "Au 5d": 4, "Sb 5s": 3, "the rest": 6}, "states_at_the_fermi_level_per_eV_per_atom_of_its_element": {"Au 5d": 0.092, "Sn 5s": 0.068, "Sn 5p": 0.36, "Sb 5s": 0.039, "Sb 5p": 0.18}}, "structure": {"cell": {"a": 12.803, "b": 4.219, "c": 7.89, "beta": 109.79}, "sites": [["Au", "2a", 0, 0, 0], ["Sn", "4i", 0.1255, 0, 0.3468], ["Sn", "4i", 0.3513, 0, 0.0248], ["Sb", "4i", 0.3622, 0, 0.4026]], "relaxed_in": "r²SCAN+rVV10", "starting_structure": "a calculated one from the Alexandria database"}, "ground_state": {"method": "r²SCAN+rVV10", "program": "our DFT code", "energy_above_hull_meV_per_atom": 98, "magnetic_order": "none"}, "notes_on_the_results": {"notes": ["Within 1.5 eV of the Fermi level the density of states, per eV and atom and averaged over about 0.1 eV, is highest (0.57) at −1.45 eV. Within 1.5 eV of the Fermi level it is lowest (0.32) at −0.10 eV."]}, "run_times": {"this_property": ["Our DFT code, r²SCAN+rVV10 single point with density of states (7 atoms, 405 k-points, 2,601-point k-mesh for the density of states): 42 s on 16 vCPUs (AMD EPYC)."]}}